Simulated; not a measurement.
{"formula": "Ca2YRhO6", "space_group": "P2_1/c", "property": "relaxed structure and formation energy", "method": {"name": "r²SCAN", "program": "dft", "known_error": "On oxides and halides in our tests, it missed measured formation enthalpies by 0.07 eV per atom and volumes by 1% on average. Its competing phases and elements may have used any of our builds. Put on one zero, their energies agreed within 0.13 meV per atom in nine of ten, but about one magnetic run in fifty ended in another state."}, "notes": ["A learned potential took the relaxation's first steps, and DFT finished it. No distortion of lower symmetry was looked for, except any that an order of spins or orbitals brings, so the crystal may be unstable against one.", "The hull is built from a list of measured and predicted phases of these elements, in the same method. Most of those were relaxed by a learned potential and then loosely by DFT, which in a few left the potential's cell as it was.", "In our tests the cohesive energies of 22 transition metals missed by 0.4 eV per atom on average, and a compound carries its elements' errors in proportion.", "The states at the Fermi level are averaged over about 0.1 eV.", "A label such as O1 counts that element's sites, in the structure's order.", "The formation energy is relative to fcc Ca, hcp Y (ferromagnetic in r²SCAN, unlike the real metal; the moments lower that metal by about 40 meV per Y atom), fcc Rh and O₂ molecules.", "Our list of phases has no other structure of this formula, so none was compared.", "Without a U, r²SCAN can turn an insulating oxide or halide with moments into a metal.", "The calculation leaves out spin–orbit coupling, which is strong on Rh, and can change or remove the moments, and with them the order and any gap.", "r²SCAN can give a metal moments that are too large, or that the real one lacks, and can choose the wrong order."], "structure": {"cell": {"a": 5.536, "b": 5.76, "c": 9.624, "beta": 124.31}, "sites": [["Ca", "4e", 0.2676, 0.0584, 0.7495], ["Y", "2a", 0, 0, 0], ["Rh", "2d", 0.5, 0, 0.5], ["O", "4e", 0.1588, 0.0421, 0.2684], ["O", "4e", 0.27, 0.687, 0.0546], ["O", "4e", 0.3821, 0.2175, 0.062]], "relaxed_in": "r²SCAN", "before_relaxation": {"source": "a calculated one from the Alexandria database", "space_group": "P2_1/c", "cell": {"a": 5.6, "b": 5.822, "c": 9.746, "beta": 124.3}, "sites": [["Ca", "4e", 0.2666, 0.0577, 0.7491], ["Y", "2a", 0, 0, 0], ["Rh", "2d", 0.5, 0, 0.5], ["O", "4e", 0.1553, 0.0445, 0.2671], ["O", "4e", 0.2699, 0.6872, 0.056], ["O", "4e", 0.383, 0.216, 0.063]]}}, "values": {"formation_energy_eV_per_atom": -2.539, "energy_above_hull_meV_per_atom": 52, "cohesive_energy_eV_per_atom": 5.62, "band_gap_eV": 0.0, "states_at_fermi_level_per_eV_per_atom": 0.38, "unenhanced_sommerfeld_coefficient_mJ_per_K2_per_mol_of_atoms": 0.89, "density_g_per_cm3": 4.82, "volume_Å3_per_atom": 12.67, "magnetic_order": "ferromagnetic", "kind_of_order_is_decided_in_this_method": true, "net_moment_μB_per_formula_unit": 2.0, "dimensions_of_bonding": 3, "is_polar": false, "nearest_neighbours_Å": {"Rh–O": 1.95, "Y–O": 2.21, "Ca–O": 2.34}, "neighbours": {"Ca": "8 O at 2.34 to 2.86 Å [1 more O at 3.33 Å]", "Y": "6 O (2 at 2.21, 2 at 2.22 and 2 at 2.23 Å) [YO₆ octahedron, angles 86 to 94°]", "Rh": "6 O (2 at 1.95, 2 at 1.96 and 2 at 1.97 Å) [RhO₆ octahedron]", "O1": "1 Rh at 1.96 Å, 1 Y at 2.22 Å and 2 Ca at 2.34 and 2.41 Å", "O2": "1 Rh at 1.95 Å, 1 Y at 2.21 Å and 3 Ca (1 at 2.35, 1 at 2.61 and 1 at 2.86 Å)", "O3": "1 Rh at 1.97 Å, 1 Y at 2.23 Å and 3 Ca (1 at 2.37, 1 at 2.57 and 1 at 2.85 Å)"}, "shortest_distances_of_other_pairs_Å": {"Ca–Y": 3.23, "Ca–Rh": 3.23, "Ca–Ca": 3.86, "Y–Rh": 3.98}, "lowest_mixture_of_other_formulas": [{"formula": "Ca5Rh3O12", "space_group": "P-62m", "share_of_atoms": 0.667, "formation_energy_eV_per_atom": -2.113, "structure_is_from": "our own calculations"}, {"formula": "Y2O3", "space_group": "Ia-3", "share_of_atoms": 0.25, "formation_energy_eV_per_atom": -3.871, "structure_is_from": "the Materials Project"}, {"formula": "CaO2", "space_group": "C2/c", "share_of_atoms": 0.05, "formation_energy_eV_per_atom": -2.161, "structure_is_from": "OQMD"}, {"formula": "CaO", "space_group": "Fm-3m", "share_of_atoms": 0.033, "formation_energy_eV_per_atom": -3.219, "structure_is_from": "the Materials Project"}], "energy_above_that_mixture_meV_per_atom": 52}, "notes_on_the_results": {"notes": ["Through its 8 O, Ca shares faces with 1 Y and 1 Rh, edges with 4 Ca, 2 Y and 2 Rh, and corners with 6 Ca, 1 Y and 1 Rh. Through its 6 O, Y shares faces with 2 Ca, edges with 4 Ca, and corners with 2 Ca and 6 Rh. Through its 6 O, Rh shares faces with 2 Ca, edges with 4 Ca, and corners with 2 Ca and 6 Y."]}, "run_times": {"relaxation_and_ground_state": ["The learned potential PET-MAD, first guess at the structure, which DFT may not use (20 atoms): 12 s on 4 vCPUs (Intel Xeon).", "r²SCAN single point (20 atoms, 36 k-points, spin-polarised): 22 s on 4 vCPUs (AMD EPYC).", "r²SCAN relaxation (20 atoms, 150 k-points, spin-polarised, 4 steps): 27 s on 16 vCPUs (AMD EPYC).", "r²SCAN single point, 20 runs: from 8 s (20 atoms, 120 k-points, light settings) to 2.8 min (80 atoms, 100 k-points, spin-polarised) on 16 vCPUs (AMD EPYC), summing to 15 min.", "r²SCAN relaxation, 4 runs (spin-polarised): from 1.7 min (20 atoms, 150 k-points, 12 steps) to 4.3 min (40 atoms, 80 k-points, 10 steps) on 16 vCPUs (AMD EPYC), summing to 12 min.", "r²SCAN single point with band energies, 2 runs (20 atoms, 400 k-points, spin-polarised): 40 s (bands at 11 k-points) and 61 s (bands at 261 k-points) on 16 vCPUs (AMD EPYC).", "Together these used 7.8 vCPU-hours."]}}